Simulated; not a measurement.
{"material": "amorphous SiO₂/largely crystalline HfO₂ with an oxide layer of 75% Na and 25% Mo", "family": "dipole layers between amorphous silica and largely crystalline hafnia", "design": {"dopant": "Na", "codopant": "Mo", "share": 25}, "added_cations_1e14_per_cm2": {"Mo": 1.81, "Na": 5.44}, "method": "Learned potentials made this structure. NEP89 quenched the two films, and PET-MAD relaxed them, and then, with every mass set to 25 u, melted the middle of the stack at 5000 K, held it at 3200 K for 4.5 ps, cooled it to 1400 K in 9 ps and then to 100 K, and relaxed it. r²SCAN in our DFT code at 500 eV (PAW, Γ point, dipole correction) then relaxed it for up to 12 steps, towards 0.12 eV/Å. Atoms tagged 0 stayed where the potentials put them, and those tagged 2 moved as one body. The undoped stacks' and crystalline oxides' values were calculated beforehand in our DFT code, with the same PAW files. A threshold shift is the vacuum step of a blank, which is the same stack with a layer of HfO₂, less this stack's.", "check_against_measurements": {"summary": "This method missed its check against measured shifts twice. At first, against the stack with no layer, only three of La, Al, Y, Mg and Sc had the right sign, where four were asked. The blank was brought in after that, and Ti, Ta, Sr and three lanthanides were tried, the last with Y standing in for them in the melt. Differences between layers were then 0.32 V off (root mean square), where 0.25 was allowed and predicting no change gives 0.44. Against the blank, ten of the 11 shifts were too negative, and two of the three measured as positive weren't reproduced. The most negative shift was about twice the largest reported for it, and for the four new elements with negative measured shifts, differences were no better than predicting none. So the check supports a large change's direction, and not its size. Most measured doses are unknown, and two values are inferred from abstracts. The other elements, and the gap, thickness and energy, are unchecked.", "properties": {"threshold shift": {"bar": "missed, with differences between layers 0.32 V off, where 0.25 was allowed and predicting no change gives 0.44, and two of three measured positive shifts not reproduced", "least_change_taken_as_resolved": "0.75 V"}}}, "limits": "There is no silicon channel, gate metal or fixed charge, and the layer was put at the interface by hand. The potentials have no explicit long-range electrostatics. PET-MAD's energies favour large dipoles more than r²SCAN's do, so it probably exaggerates differences between layers. The slab's free faces can set its gap. The melt's height is fixed by an assumed volume for each oxide, which the added thickness mostly repeats.", "zero_of_the_shifts": "The blank only adds HfO₂ to HfO₂, which should shift nothing, yet its vacuum step lies 0.26 ± 0.05 V from that of the stack with no layer, for an unknown cause. So the zero of these shifts is unsure by about that much, and those from the blank were mostly more negative than the measured ones.", "cells": 127, "threshold_shift_V": {"mean": -1.388, "standard_error": 0.07}, "added_thickness_angstrom": {"mean": 2.274, "standard_error": 0.029}, "slab_gap_r2SCAN_plus_HSE06_opening_eV": {"mean": 3.611, "standard_error": 0.046}, "energy_per_cation_from_crystalline_oxide_eV": {"mean": -1.165, "standard_error": 0.033}, "single_cells_shifts_V": [-0.75, -1.13, -1.33, -1.57, -1.65, 0.22, -2.17, -0.92, -1.96, -0.43, -2.19, -0.38, -2.27, -0.55, -0.64, -2.09, -1.44, -0.99, -2.27, -0.17, -1.47, -1.56, -0.24, -0.29, -1.83, -0.98, -0.24, -1.8, -1.5, -1.52, -0.29, -2.17, -1.71, -1.08, -0.22, -2.11, -1.34, -0.83, -0.88, -1.2, -1.13, -1.33, -0.51, -2.15, -0.65, -1.96, -1.34, -0.41, -1.35, -0.83, -0.5, -2.84, -0.71, -0.1, -1.69, -0.49, -1.57, -1.84, -0.78, -0.18, -1.94, -2.26, -0.9, -1.07, -2.95, -1.77, -0.71, -2.86, -2.34, -1.98, -0.56, -1.09, 0.57, -1.11, -1.88, -1.77, -2.51, -2.92, -1.45, -1.9, -3.22, -2.28, -0.83, -1.85, -1.78, -2.82, -1.18, -2.38, -0.25, -2.04, -1.26, -0.14, -1.21, -1.4, -1.2, -1.65, -0.57, -1.84, -1.75, -1.71, -2.32, -2.22, -1.24, -1.22, -2.14, -1.12, -1.29, -2.24, -2.03, -0.68, -2.33, -1.96, -3.3, -0.41, -1.38, -2.16, -1.2, -2.3, -0.98, -2.16, -2.12, -0.26, -0.68, -2.04, -0.77, -0.53, -0.18], "report": "Means over 127 cells, each ± its standard error. Learned potentials melted, quenched and relaxed them, and r²SCAN relaxed their middles further.\nLeft out: 1 because an atom of the melt reached an outer face.\nThreshold shift from the blank: −1.39 ± 0.07 V. Single cells scatter by 0.79 V, with quartiles of −2.00, −1.35 and −0.76 V.\nThat is a dipole of −0.51 ± 0.03 D for each added cation, counted positive where the hafnia's side is positive.\nFrom the stack with no layer, the shift would be −1.12 ± 0.07 V. The check against measurements didn't settle which zero is better.\nFormal ionic charges on the same atoms, with no electronic screening, would give −1.60 ± 0.26 V from the blank.\nIn 4 of the cells, HSE06 at fixed atoms moves the shift by −0.02 ± 0.01 V. That isn't included.\nNo measured shift was compared for Mo.\nNo measured shift was compared for Na.\nMo: effective coordination number 4.1, with Mo–O bonds of 1.80 Å. Of its oxygens, 17% also bind Si and 53% Hf. Its depths have a standard deviation of 1.2 Å.\nNa: effective coordination number 4.1, with Na–O bonds of 2.37 Å. Of its oxygens, 49% also bind Si and 49% Hf. Its depths have a standard deviation of 2.4 Å.\nAgainst the stack with no layer, Si–O–Si bridges change by +0.5 ± 0.2 a cell, and oxygens on just one Si by −0.7 ± 0.3. Against the blank, whose HfO₂ itself opens about two bridges, they change by +2.5 ± 0.2 and −4.9 ± 0.3.\nThickness added to the stack with no layer: +2.27 ± 0.03 Å. The melt was held 2.25 Å taller, by an assumed 31.0 Å³ for each added cation with its oxygen, so this thickness mostly repeats an input.\nGap of the whole slab: 3.61 ± 0.05 eV, against 5.09 in the blank. It is r²SCAN's mean of 2.47 eV, plus the 1.14 eV that HSE06 adds in 4 of the cells.\nIn r²SCAN the highest filled state lies 94% on O, with 40% in the two unmelted outer layers. In r²SCAN the lowest empty state lies 55% on Mo, 40% on O, with 2% in the two unmelted outer layers. A state's shares are as our DFT code divides it among the atoms, and another division would give other shares.\nEnergy to take in a cation from MoO₃ (space group 52, relaxed in r²SCAN in VASP) and Na₂O (space group 225, relaxed in r²SCAN in VASP): −1.17 ± 0.03 eV. It includes what the fast quench leaves in the glass.\nr²SCAN's root mean square force on the melted atoms was 0.30 eV/Å before it relaxed them. The largest force left in a cell has a median of 0.11 eV/Å, and is at most 1.49.", "run_times": ["melt and quench of 2 cells with the learned potential PET-MAD, 64 runs (161 atoms): 1,928 to 7,036 s each on 4 vCPUs (AMD EPYC, Intel Xeon).", "r²SCAN relaxation in our DFT code, 127 runs (161 atoms): 103 to 718 s each on 16 vCPUs (AMD EPYC, Intel Xeon).", "HSE06 single point in our DFT code, 4 runs (161 atoms): 745 to 790 s each on 16 vCPUs (AMD EPYC, Intel Xeon)."]}